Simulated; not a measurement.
{"title": "Selective deposition: HfCp(NMe₂)₃ [(cyclopentadienyl)tris(dimethylamido)hafnium] on a layer of the inhibitor SiMe₂(NMe₂)₂ [bis(dimethylamino)dimethylsilane] on amorphous SiO₂ with 4.1 OH per nm²", "layer": {"each_molecule_binds_by": "SiMe₂(NMe₂)₂ + H* → SiC₄H₁₂N* + C₂H₇N", "molecules_in_the_full_cell": 3, "molecules_per_nm2": 2.1, "note": "The layer is taken as given here, whether or not it would form and last at a process's temperature."}, "notation": "A star marks what is bound to the surface, and an inhibitor's group is written as its formula in square brackets.", "series": [{"series": "Selective deposition: HfCp(NMe₂)₃ [(cyclopentadienyl)tris(dimethylamido)hafnium] on a layer of SiMe₂(NMe₂)₂ [bis(dimethylamino)dimethylsilane] on each surface", "what_changes": "the surface"}, {"series": "Selective deposition: each precursor on a layer of SiMe₂(NMe₂)₂ [bis(dimethylamino)dimethylsilane] on amorphous SiO₂ with 4.1 OH per nm²", "what_changes": "the precursor"}, {"series": "Selective deposition: HfCp(NMe₂)₃ [(cyclopentadienyl)tris(dimethylamido)hafnium] on a layer of each inhibitor on amorphous SiO₂ with 4.1 OH per nm²", "what_changes": "the inhibitor"}], "method": {"slab": "The slab was cut from a glass that the learned potential PET-MAD-S 1.6 quenched from the melt, and that r²SCAN+rVV10 relaxed to zero stress. Its lower part is held, and the cut bonds there are capped with H or OH. That potential chose which silanols to condense, and annealed the top, and r²SCAN+rVV10 then chose among several forms. Learned potentials proposed the layer's packing. For this record DFT relaxed all but the 34 held atoms of the slab's 152 (Si₃₂C₁₂H₄₅N₃O₆₀), in a periodic cell of 12.05 by 12.04 Å at 91° (1.45 nm²) that is 30 Å high. Those atoms and that height are the full layer's.", "dft": "Plane-wave PAW DFT, with a cutoff of 540 eV (around which the plane waves fade out), the Γ point alone, Gaussian smearing of 0.01 eV and a dipole correction. Each gas is one molecule in a box, at the same cutoff. Structures were converged on r²SCAN+rVV10's own forces, to 0.05 eV/Å, or at worst 0.1, unless a doubt says otherwise, by our optimiser, in which a learned potential only chooses the next point. Each energy is then a single point with a search for lower electronic states, magnetic ones included. The values in HSE06-D3(BJ), optB88-vdW, rev-vdW-DF2 and ωB97M-V are such single points on r²SCAN+rVV10's structures, and not those methods' own minima or saddles.", "search": "The structures were proposed by the potential PET-MAD (PET-MAD-S 1.6, learned from r²SCAN without spin), with D3(BJ) added. For binding, the whole precursor was dropped on the layer from up to 30 starts, and the lowest were briefly annealed with the layer. A reaction's own start counts as bound too, unless the potential's way in to it has a hump that would hinder it. A lower start behind such a hump is noted, or listed as a reaction if it binds by over 1.8 eV. Each search's energies count from the lowest, in DFT, of a few forms of the layer alone, among them any lower one that it had itself made. These reactions were searched, unless a note says otherwise: the sort that is fastest on the clean face and up to two others, at the roomiest places that the layer leaves, and the likeliest of a few sorts of attack on the inhibitor. For each, the precursor was lowered into the layer from up to 30 starts, held with its bonds half made, and annealed. The lowest structures were climbed to saddles, or scanned along those bonds. Where the top was low, the precursor was also drawn back out by stages, to look for a higher point on its way in. DFT then converged the best path's top and its products, but didn't follow the path between them. A saddle has a negative curvature in DFT along the reacting bonds, and may have soft unstable motions besides. Where none was reached, the top is a structure that springs held, without the springs' energy, which can lie above or below the true saddle. Where the way in has a top too, the values are for the one whose free energy at 500 K is estimated to be higher, and each rate takes whichever is higher by its own method and temperature. A second learned potential also annealed some of the best structures, and its structure is used where DFT found that clearly lower. A lower pose or path, or another reaction altogether, may exist.", "states": "All of these are r²SCAN+rVV10's, unless a key names another method. An atom's number is its place in the cell, and a bonded neighbour is any atom within about 1.3 times the sum of the covalent radii, which at a saddle can be a mere contact. Energies count from the surface before the step, with any arriving gas far away. A slab's gap and edges are those of the whole thin slab at its k-points, surface states and underside included, so they aren't the material's own. The dipole is the whole cell's, and is positive where its positive end is on top. The room above a site is the mean distance to the inhibitors' nearest heavy atom from points 1.5, 3 and 4.5 Å above it, each counted up to 6 Å. Positions are those of the precursor and the atoms that hold it, with the vacuum along +z.", "rates": "Rates are by transition-state theory, from each named method's energies on r²SCAN+rVV10's structures, with a value for each temperature. The spread is the range of the methods' logarithms. rev-vdW-DF2 and optB88-vdW are close kin, so their agreement shows little. Gases are ideal, with their translation, rigid rotation, symmetry number and spin. Calculated vibrations are r²SCAN+rVV10's harmonic ones, of the whole molecule and of the surface's light atoms that it engages. A small imaginary one counts as real, and any under 50 cm⁻¹ is raised to that. Estimated vibrations come from a rule of ours, which turns a gas's rigid motions into soft vibrations and is fitted to calculated ones, so their prefactors are only typical ones. On 919 calculated states, most of them outside that fit, it misses the free energy's thermal part by 12% on average (about 13-fold in a rate at 280 °C), and by far more with bulky ligands, so it's shifted to match a like calculated state where there is one. For a bulky precursor that is bonded or reacting on an insulator's layer, that shift instead comes from fits of ours to how tightly its structure is held, made on about 4,000 calculated states. With each face left out in turn, they miss those states' thermal part by 5% on average (about threefold in a rate at 250 °C). They're less sure in the most crowded states, and at a top that is no saddle. Every site is taken to cover 0.2 nm², to match the calculated one, to ignore its neighbours and to trap each molecule that strikes it while it's empty. Desorption follows from that by detailed balance. “At once” marks a constant over kT/h, about 10¹³ s⁻¹, where this theory fails and no spread is given. A reaction's rate is how fast an unreacted site is converted for good, if that were its only reaction. A product can fall back until its by-product leaves, or until a further step uses it up, which is assumed to take a second. Only the time that a site spends unreacted is counted, so a rate can exceed that step's. The rate includes the wait for a molecule, so it can't exceed the collisions, and methods that all reach that limit may still differ on the barrier. Tunnelling, other conformers and a weakly bound molecule's free gliding are left out, so the spread isn't the whole error. These are single steps on an ideal face, and not rates of growth."}, "known_errors": ["This method's transition states missed our check against measurements: r²SCAN+rVV10 put 18 of 19, mostly of small molecules on silicon and metals, lower against the gas than experiments do, and was off by 0.38 eV on average (76% of their mean size, or 3.7 decades in a rate at 250 °C), and rev-vdW-DF2 by 0.30 eV (59%). A second check judged r²SCAN+rVV10's mean errors by pass marks that we fixed beforehand. Its measurements are mostly of small molecules, and its desorptions mostly of weakly bound ones, near 200 K. The 55 free-energy barriers to desorption from metals were 22% off, mostly too high, which passes, but is no better than guessing one value for all (rev-vdW-DF2 was 30% off, mostly too low, and misses). Without Au and Ag r²SCAN+rVV10's error is 32%, which would miss. The 31 on bare oxides and graphite were 18% off, which passes (rev-vdW-DF2 was 29% off, and misses). The 20 prefactors of desorption were 1.5 decades off, mostly too high, which only just passes, but is no better than guessing one value for all. The 16 free-energy barriers to a first reaction on metals were 26% off, mostly too low, which misses (rev-vdW-DF2 was 26% off, mostly too low, and misses). The 14 free-energy barriers to a layer's decomposition on metals were 51% off, mostly too high, which misses, and is no better than guessing one value for all (rev-vdW-DF2 was 50% off, and misses). The worst was four times too high, in a perfect layer that left its fragments no free site, and 3 more layers gave no value. The 10 chances that a precursor reacts at a collision were 4.2 decades off, too high in 8, which misses, and is no better than guessing one value for all (rev-vdW-DF2 was 4.0 decades off, too high in 8, and misses). About half of those references are our estimates from the dose that saturates a face, whereas the calculation is for its best site. The 12 chances that H₂ or CH₄ reacts at a collision with a metal were 1.6 decades off, too high in 12, which passes (rev-vdW-DF2 was 1.0 decades off, too high in 10, and passes). The 43 full layers' densities were 27% off, which misses. On metals the outcome was right for 42 of 43 molecules that react on heating, and 18 of 27 that leave whole, which misses. Another 5 of its slowest cases hadn't ended. No rate was checked for a precursor of Mo, Ru or Hf, on a native oxide, or for any precursor on a layer.", "The layer is one packing in a small periodic cell, on an ideal slab, and a missing molecule repeats in every cell. A real layer has a range of gaps, and boundaries and dirt, and can spread aside to make room. A co-reactant can also change it, as by hydrolysing a silane's remaining ligands. So these numbers don't say whether a real film grows. No barrier in a layer has been checked against a measurement.", "Forty cases on layers were searched again, from another seed and with twice the effort. In r²SCAN+rVV10, 76 bound states moved by 0.06 eV on average (5% of the binding), and three were lower by 0.2 to 0.9 eV. 126 reactions' tops moved by 0.15 eV (13% of their mean distance from the gas's level): 12 were lower by 0.2 to 1.3 eV, and 14 higher by 0.2 to 1.0. So the fastest rate at 250 °C moved over a hundredfold on 17 of 75 faces. Both searches share their potentials and their rules for sites, and can miss the same path.", "Outside the rates, energies are electronic ones, extrapolated to no smearing, with no zero-point, thermal or entropy terms and no spin–orbit coupling. They hold for this slab and coverage, and the slab's size wasn't varied for this case.", "These are calculated steps on ideal slabs, and no forecast of whether or where a film grows, even where the methods agree. A rule that we built on such steps called 22 of 50 published cases of selective deposition rightly (44%), where always saying “no selectivity” gets 25.", "The SiO₂ slab isn't in its lowest form. The values here count from the slab as it was prepared, unless they say otherwise."], "doubts": ["This is one patch of 1.5 nm² of one glass, whose sites differ from each other and from other patches'. It has strained small rings, and hollows about 5 Å deep."], "on_the_full_layer": {"the_layer_alone": {"room_above_the_roomiest_site_Å": 3.6, "gap_eV": {"r²SCAN+rVV10": 3.87, "HSE06-D3(BJ)": 4.78}, "band_edges_from_the_vacuum_eV": {"r²SCAN+rVV10": {"highest_filled": -5.0, "lowest_empty": -1.13}, "HSE06-D3(BJ)": {"highest_filled": -5.66, "lowest_empty": -0.88}}, "dipole_e_Å": 0.12}, "binding": {"value": {"quantity": "adsorption energy of the whole precursor, which is negative where it binds", "eV": {"r²SCAN+rVV10": -0.79, "HSE06-D3(BJ)": -0.86, "optB88-vdW": -1.12, "rev-vdW-DF2": -0.73, "ωB97M-V": -0.93}, "agreement": "The slab's 5 methods with dispersion agree on the sign, and span 0.39 eV, or 49% of r²SCAN+rVV10's value."}, "held_by": "no bond or hydrogen bond, going by distances", "shortest_distances_Å": {"its H to an inhibitor's H": 2.27}, "height_of_its_Hf_above_the_undisturbed_layer's_highest_heavy_atom_Å": 1.7, "bader_charge_of_the_bound_molecule_e": 0.0}, "reactions": [{"sort": "exchange of its NMe₂ with the face's O–H", "equation": "O–H* + HfCp(NMe₂)₃ → O–Hf(C₅H₅)(NMe₂)₂* + HNMe₂", "outcome": "DFT converged a saddle. On the way in between the inhibitors, the potential found no hump that lay above both its own top of the reaction and a level 1.1 eV under the gas.", "doubts": ["Some of these results are doubtful; see the notes after them."], "values": [{"quantity": "energy of the saddle, from the layer and the gas apart", "eV": {"r²SCAN+rVV10": -0.3, "HSE06-D3(BJ)": -0.24, "optB88-vdW": -0.5, "rev-vdW-DF2": -0.04, "ωB97M-V": -0.56}, "agreement": "The slab's 5 methods with dispersion agree on the sign, and span 0.52 eV, or 173% of r²SCAN+rVV10's value."}, {"quantity": "barrier, from the bound precursor to the saddle", "eV": {"r²SCAN+rVV10": 0.5, "HSE06-D3(BJ)": 0.61, "optB88-vdW": 0.62, "rev-vdW-DF2": 0.69, "ωB97M-V": 0.37}, "agreement": "The slab's 5 methods with dispersion span 0.32 eV, or 64% of r²SCAN+rVV10's value."}, {"quantity": "that top less the same reaction's on the clean face, each from its own reactants apart, in its own cell and at its own best site, which needn't be the same one", "eV": {"r²SCAN+rVV10": 1.3, "HSE06-D3(BJ)": 1.42, "optB88-vdW": 1.4, "rev-vdW-DF2": 1.43, "ωB97M-V": 1.15}, "agreement": "The slab's 5 methods with dispersion agree on the sign, and span 0.28 eV, or 22% of r²SCAN+rVV10's value."}, {"quantity": "reaction energy with all the products on the surface, from the layer and the gas apart", "eV": {"r²SCAN+rVV10": -1.0, "HSE06-D3(BJ)": -0.83, "optB88-vdW": -1.1, "rev-vdW-DF2": -0.58, "ωB97M-V": -1.39}, "agreement": "The slab's 5 methods with dispersion agree on the sign, and span 0.81 eV, or 81% of r²SCAN+rVV10's value."}, {"quantity": "reaction energy with its last product in the gas, from the layer and the gas apart", "eV": {"r²SCAN+rVV10": -0.55, "HSE06-D3(BJ)": -0.57, "optB88-vdW": -0.66, "rev-vdW-DF2": -0.31, "ωB97M-V": -0.82}, "agreement": "The slab's 5 methods with dispersion agree on the sign, and span 0.51 eV, or 93% of r²SCAN+rVV10's value."}], "states": [{"state": "the reaction's top", "energy_eV": -0.3, "lengths_Å": {"H97–N165": 1.03, "Hf153–O96": 3.12, "O96–H97": 1.84, "Hf153–N165": 2.27}, "height_of_its_Hf_above_the_undisturbed_layer's_highest_heavy_atom_Å": 0.4, "bonded_neighbours_Å": {"O96": "Si74 1.58", "H97": "N165 1.03", "Hf153": "N183 2.02, N174 2.05, N165 2.27, C156 2.46, C157 2.48, C155 2.50, C158 2.55, C154 2.57", "N165": "H97 1.03, C164 1.47, C166 1.48, Hf153 2.27"}, "bader_charges_e": {"O96": -1.58, "H97": 0.46, "Hf153": 2.37, "N165": -1.19}, "gap_eV": {"r²SCAN+rVV10": 3.58, "HSE06-D3(BJ)": 4.58}, "dipole_e_Å": 0.73}, {"state": "the products on the surface", "energy_eV": -1.0, "lengths_Å": {"H97–N165": 1.02, "Hf153–O96": 2.15, "O96–H97": 2.79, "Hf153–N165": 2.43}, "height_of_its_Hf_above_the_undisturbed_layer's_highest_heavy_atom_Å": -0.3, "bonded_neighbours_Å": {"O96": "Si74 1.60, Hf153 2.15", "H97": "N165 1.02", "Hf153": "N183 2.06, N174 2.10, N165 2.43, O96 2.15, C156 2.47, C157 2.48, C155 2.54, C158 2.56, C154 2.59", "N165": "H97 1.02, C164 1.47, C166 1.48, Hf153 2.43"}, "bader_charges_e": {"O96": -1.56, "H97": 0.39, "Hf153": 2.43, "N165": -1.12}, "gap_eV": {"r²SCAN+rVV10": 3.38, "HSE06-D3(BJ)": 4.17}, "dipole_e_Å": 0.21}, {"state": "the surface without what leaves", "energy_eV": -0.55, "lengths_Å": {"Hf153–O96": 2.03}, "height_of_its_Hf_above_the_undisturbed_layer's_highest_heavy_atom_Å": -0.4, "bonded_neighbours_Å": {"O96": "Si74 1.61, Hf153 2.03", "Hf153": "N183 2.01, N174 2.04, O96 2.03, C157 2.49, C156 2.52, C158 2.54, C155 2.56, C154 2.58"}, "bader_charges_e": {"O96": -1.53, "Hf153": 2.42}, "gap_eV": {"r²SCAN+rVV10": 3.78, "HSE06-D3(BJ)": 4.67}, "dipole_e_Å": 0.3}], "positions_Å": {"the reaction's top": "Si74 7.42 1.85 14.95; O96 7.34 2.71 16.27; H97 5.88 3.33 17.21; Hf153 6.59 1.65 19.11; C154 5.27 -0.55 19.17; C155 6.38 -0.65 20.05; C156 7.56 -0.60 19.28; C157 7.19 -0.44 17.92; C158 5.77 -0.42 17.86; H159 4.23 -0.58 19.44; H160 6.34 -0.75 21.13; H161 8.57 -0.65 19.66; H162 7.85 -0.34 17.08; H163 5.18 -0.34 16.97; C164 4.52 3.95 18.66; N165 5.18 2.92 17.85; C166 4.19 2.24 16.99; H167 3.81 3.48 19.34; H168 3.98 4.64 18.00; H169 5.25 4.52 19.22; H170 4.70 1.63 16.25; H171 3.58 2.98 16.48; H172 3.55 1.62 17.61; C173 5.97 3.41 21.50; N174 5.65 2.14 20.86; C175 4.64 1.48 21.67; H176 6.73 3.96 20.94; H177 6.34 3.26 22.52; H178 5.07 4.05 21.57; H179 4.99 1.33 22.70; H180 4.35 0.52 21.26; H181 3.73 2.10 21.74; C182 8.92 2.36 20.87; N183 8.33 2.57 19.55; C184 9.20 3.41 18.75; H185 9.91 1.89 20.78; H186 8.29 1.72 21.49; H187 9.05 3.31 21.40; H188 8.80 3.55 17.75; H189 9.34 4.38 19.22; H190 10.20 2.96 18.65"}, "notes_on_the_results": {"doubts": ["Its saddle wasn't followed down to the reactants and the products.", "In the products on the surface, 1 of the layer's groups had risen over 1.5 Å from the face. Its energy includes that, but no barrier to it was calculated.", "In the surface without what leaves, 1 of the layer's groups had risen over 1.5 Å from the face. Its energy includes that, but no barrier to it was calculated."]}}, {"sort": "an attack across the Si–O bond that anchors the inhibitor", "equation": "O–[C₄H₁₂NSi]* + HfCp(NMe₂)₃ → O–Hf(C₅H₅)(NMe₂)₂* + [C₄H₁₂NSi]NMe₂"}], "not_searched": ["The clean face's reaction O–H* + HfCp(NMe₂)₃ → O–Hf(NMe₂)₃* + CpH wasn't searched here."], "rates": {"celsius": [150, 250, 350], "gas_pressure_Pa": 10, "log10_collisions_with_a_site_per_second": [4.1, 4.1, 4.0], "the_whole_molecule": {"vibrations": "estimated", "entropy_of_adsorption_J_per_mol_K_at_250_C_and_1_bar": -215, "desorption": {"log10_prefactor_per_second_at_250_C": 19.1, "arrhenius_activation_energy_eV_at_250_C": {"r²SCAN+rVV10": 0.68, "optB88-vdW": 1.01, "HSE06-D3(BJ)": 0.74, "ωB97M-V": 0.82}, "log10_rate_constant_per_second": {"r²SCAN+rVV10": [11.0, 12.6, "at once"], "rev-vdW-DF2": [11.7, "at once", "at once"], "optB88-vdW": [7.1, 9.4, 10.9], "HSE06-D3(BJ)": [10.2, 11.9, 13.1], "ωB97M-V": [9.4, 11.3, 12.5], "spread": [4.6, null, null]}}, "log10_share_of_sites_taken_if_it_did_not_react": {"r²SCAN+rVV10": [-6.9, -8.5, -9.6], "rev-vdW-DF2": [-7.6, -9.1, -10.1], "optB88-vdW": [-2.9, -5.3, -6.9], "HSE06-D3(BJ)": [-6.1, -7.9, -9.0], "ωB97M-V": [-5.2, -7.2, -8.5], "spread": [4.7, 3.8, 3.2]}}, "reactions": [{"equation": "O–H* + HfCp(NMe₂)₃ → O–Hf(C₅H₅)(NMe₂)₂* + HNMe₂", "vibrations": "calculated and estimated", "over_its_transition_state_from_the_bound_molecule": {"log10_prefactor_per_second_at_250_C": 9.8, "arrhenius_activation_energy_eV_at_250_C": {"r²SCAN+rVV10": 0.65, "rev-vdW-DF2": 0.84, "optB88-vdW": 0.77, "HSE06-D3(BJ)": 0.77, "ωB97M-V": 0.52}, "log10_rate_constant_per_second": {"r²SCAN+rVV10": [2.1, 3.6, 4.6], "rev-vdW-DF2": [-0.3, 1.7, 3.0], "optB88-vdW": [0.6, 2.4, 3.6], "HSE06-D3(BJ)": [0.7, 2.4, 3.6], "ωB97M-V": [3.6, 4.8, 5.6], "spread": [3.9, 3.1, 2.6]}}, "log10_reverse_rate_constant_per_second": {"r²SCAN+rVV10": [4.2, 6.1, 7.3], "rev-vdW-DF2": [6.2, 7.7, 8.7], "optB88-vdW": [5.4, 7.1, 8.2], "HSE06-D3(BJ)": [5.6, 7.2, 8.3], "ωB97M-V": [2.8, 4.9, 6.4], "spread": [3.4, 2.8, 2.3]}, "desorption_of_its_by_product": "at once", "log10_chance_that_a_colliding_molecule_reacts_before_it_leaves": {"r²SCAN+rVV10": [-8.9, -9.0, -9.0], "rev-vdW-DF2": [-12.0, -11.5, -11.1], "optB88-vdW": [-6.5, -7.0, -7.4], "HSE06-D3(BJ)": [-9.5, -9.5, -9.5], "ωB97M-V": [-5.7, -6.4, -6.9], "spread": [6.3, 5.1, 4.2]}, "log10_rate_per_site_per_second_if_it_were_the_only_reaction": {"r²SCAN+rVV10": [-4.8, -4.9, -5.0], "rev-vdW-DF2": [-7.9, -7.4, -7.1], "optB88-vdW": [-2.3, -3.0, -3.3], "HSE06-D3(BJ)": [-5.4, -5.4, -5.4], "ωB97M-V": [-1.6, -2.4, -2.8], "spread": [6.3, 5.0, 4.3]}}, {"equation": "O–[C₄H₁₂NSi]* + HfCp(NMe₂)₃ → O–Hf(C₅H₅)(NMe₂)₂* + [C₄H₁₂NSi]NMe₂, where the inhibitor's group is in square brackets", "vibrations": "estimated", "over_its_transition_state_from_the_bound_molecule": {"log10_prefactor_per_second_at_250_C": 10.6, "log10_rate_constant_per_second": {"r²SCAN+rVV10": [-15.6, -10.6, -7.2], "rev-vdW-DF2": [-16.4, -11.2, -7.7], "optB88-vdW": [-16.4, -11.2, -7.7], "HSE06-D3(BJ)": [-17.7, -12.3, -8.6], "ωB97M-V": [-14.0, -9.3, -6.1], "spread": [3.7, 3.0, 2.5]}}, "log10_rate_per_site_per_second_if_it_were_the_only_reaction": {"r²SCAN+rVV10": [-22.5, -19.1, -16.7], "rev-vdW-DF2": [-24.0, -20.3, -17.8], "optB88-vdW": [-19.3, -16.5, -14.6], "HSE06-D3(BJ)": [-23.8, -20.1, -17.6], "ωB97M-V": [-19.2, -16.5, -14.5], "spread": [4.8, 3.8, 3.3]}}]}}, "on_the_layer_with_one_molecule_missing": {"the_layer_alone": {"room_above_the_roomiest_site_Å": 5.0, "gap_eV": {"r²SCAN+rVV10": 3.87, "HSE06-D3(BJ)": 4.79}, "band_edges_from_the_vacuum_eV": {"r²SCAN+rVV10": {"highest_filled": -5.25, "lowest_empty": -1.38}, "HSE06-D3(BJ)": {"highest_filled": -5.95, "lowest_empty": -1.16}}, "dipole_e_Å": -0.1}, "binding": {"value": {"quantity": "adsorption energy of the whole precursor, which is negative where it binds", "eV": {"r²SCAN+rVV10": -0.88, "HSE06-D3(BJ)": -0.95, "optB88-vdW": -1.17, "rev-vdW-DF2": -0.81, "ωB97M-V": -0.98}, "agreement": "The slab's 5 methods with dispersion agree on the sign, and span 0.36 eV, or 41% of r²SCAN+rVV10's value."}, "held_by": "no bond or hydrogen bond, going by distances", "shortest_distances_Å": {"its H to the face's Si": 3.0}, "height_of_its_Hf_above_the_undisturbed_layer's_highest_heavy_atom_Å": 0.9, "bader_charge_of_the_bound_molecule_e": 0.01, "notes_on_the_results": {"doubts": ["The search met a form of the layer that lies 0.30 eV below the one that it was given, and its energies count from that."]}}, "reactions": [{"sort": "exchange of its NMe₂ with the face's O–H", "equation": "O–H* + HfCp(NMe₂)₃ → O–Hf(C₅H₅)(NMe₂)₂* + HNMe₂", "outcome": "DFT converged a saddle, which in the learned potential leads from the whole precursor to the products. On the way in between the inhibitors, the potential found no hump that lay above both its own top of the reaction and a level 1.1 eV under the gas.", "values": [{"quantity": "energy of the saddle, from the layer and the gas apart", "eV": {"r²SCAN+rVV10": -0.7, "HSE06-D3(BJ)": -0.81, "optB88-vdW": -1.03, "rev-vdW-DF2": -0.58, "ωB97M-V": -0.83}, "agreement": "The slab's 5 methods with dispersion agree on the sign, and span 0.45 eV, or 64% of r²SCAN+rVV10's value."}, {"quantity": "barrier, from the bound precursor to the saddle", "eV": {"r²SCAN+rVV10": 0.18, "HSE06-D3(BJ)": 0.14, "optB88-vdW": 0.14, "rev-vdW-DF2": 0.22, "ωB97M-V": 0.15}, "agreement": "The slab's 5 methods with dispersion span 0.08 eV, or 44% of r²SCAN+rVV10's value."}, {"quantity": "that top less the same reaction's on the clean face, each from its own reactants apart, in its own cell and at its own best site, which needn't be the same one", "eV": {"r²SCAN+rVV10": 0.9, "HSE06-D3(BJ)": 0.85, "optB88-vdW": 0.87, "rev-vdW-DF2": 0.88, "ωB97M-V": 0.88}, "agreement": "The slab's 5 methods with dispersion agree on the sign, and span 0.05 eV, or 6% of r²SCAN+rVV10's value."}, {"quantity": "reaction energy with all the products on the surface, from the layer and the gas apart", "eV": {"r²SCAN+rVV10": -1.88, "HSE06-D3(BJ)": -1.92, "optB88-vdW": -2.15, "rev-vdW-DF2": -1.61, "ωB97M-V": -2.19}, "agreement": "The slab's 5 methods with dispersion agree on the sign, and span 0.58 eV, or 31% of r²SCAN+rVV10's value."}, {"quantity": "reaction energy with its last product in the gas, from the layer and the gas apart", "eV": {"r²SCAN+rVV10": -1.35, "HSE06-D3(BJ)": -1.53, "optB88-vdW": -1.6, "rev-vdW-DF2": -1.22, "ωB97M-V": -1.58}, "agreement": "The slab's 5 methods with dispersion agree on the sign, and span 0.38 eV, or 28% of r²SCAN+rVV10's value."}], "states": [{"state": "the reaction's top", "energy_eV": -0.7, "lengths_Å": {"H93–N148": 1.31, "Hf136–O92": 3.59, "O92–H93": 1.19, "Hf136–N148": 2.15}, "height_of_its_Hf_above_the_undisturbed_layer's_highest_heavy_atom_Å": -0.2, "bonded_neighbours_Å": {"O92": "H93 1.19, Si71 1.57", "H93": "O92 1.19, N148 1.31", "Hf136": "N157 2.02, N166 2.05, N148 2.15, C138 2.46, C137 2.50, C139 2.51, C141 2.56, C140 2.58", "N148": "H93 1.31, C149 1.47, C147 1.47, Hf136 2.15"}, "bader_charges_e": {"O92": -1.54, "H93": 0.58, "Hf136": 2.36, "N148": -1.24}, "gap_eV": {"r²SCAN+rVV10": 3.76, "HSE06-D3(BJ)": 4.64}, "dipole_e_Å": 0.23}, {"state": "the products on the surface", "energy_eV": -1.88, "lengths_Å": {"H93–N148": 1.02, "Hf136–O92": 2.08, "O92–H93": 2.49, "Hf136–N148": 2.41}, "height_of_its_Hf_above_the_undisturbed_layer's_highest_heavy_atom_Å": -1.1, "bonded_neighbours_Å": {"O92": "Si71 1.57, Hf136 2.08", "H93": "N148 1.02", "Hf136": "N157 2.06, N166 2.09, N148 2.41, O92 2.08, C138 2.47, C139 2.51, C137 2.53, C140 2.59, C141 2.61", "N148": "H93 1.02, C149 1.47, C147 1.47, Hf136 2.41"}, "bader_charges_e": {"O92": -1.56, "H93": 0.39, "Hf136": 2.44, "N148": -1.1}, "gap_eV": {"r²SCAN+rVV10": 2.81, "HSE06-D3(BJ)": 3.6}, "dipole_e_Å": -0.16}, {"state": "the surface without what leaves", "energy_eV": -1.35, "lengths_Å": {"Hf136–O92": 2.01}, "height_of_its_Hf_above_the_undisturbed_layer's_highest_heavy_atom_Å": -1.3, "bonded_neighbours_Å": {"O92": "Si71 1.59, Hf136 2.01", "Hf136": "O92 2.01, N157 2.02, N166 2.02, C140 2.49, C141 2.50, C139 2.51, C137 2.54, C138 2.55"}, "bader_charges_e": {"O92": -1.54, "Hf136": 2.41}, "gap_eV": {"r²SCAN+rVV10": 3.29, "HSE06-D3(BJ)": 4.09}, "dipole_e_Å": -0.14}], "positions_Å": {"the reaction's top": "Si71 10.30 0.68 14.58; O92 11.10 0.78 15.93; H93 10.74 0.72 17.06; Hf136 11.09 -1.36 18.81; C137 10.07 -2.75 17.00; C138 10.54 -3.62 18.02; C139 9.72 -3.43 19.16; C140 8.75 -2.45 18.85; C141 8.97 -2.03 17.52; H142 10.49 -2.64 16.01; H143 11.37 -4.31 17.93; H144 9.83 -3.95 20.10; H145 7.98 -2.08 19.51; H146 8.39 -1.32 16.96; C147 11.33 1.55 19.06; N148 10.43 0.63 18.33; C149 9.06 1.14 18.43; H150 12.35 1.17 19.08; H151 11.36 2.53 18.58; H152 10.99 1.68 20.10; H153 9.00 2.17 18.06; H154 8.38 0.54 17.82; H155 8.71 1.12 19.47; C156 13.92 -2.33 18.89; N157 13.05 -1.31 18.32; C158 13.80 -0.38 17.49; H159 13.35 -3.06 19.47; H160 14.46 -2.87 18.10; H161 14.67 -1.88 19.56; H162 14.42 -0.92 16.77; H163 13.14 0.28 16.94; H164 14.48 0.22 18.11; C165 12.39 -0.78 21.50; N166 11.18 -1.27 20.85; C167 10.22 -1.65 21.87; H168 12.84 -1.56 22.14; H169 13.13 -0.47 20.77; H170 12.17 0.07 22.16; H171 10.60 -2.46 22.50; H172 9.28 -1.96 21.43; H173 10.01 -0.80 22.54"}, "notes_on_the_results": {"doubts": ["The search met a form of the layer that lies 0.30 eV below the one that it was given, and its energies count from that."]}}, {"sort": "an attack across the Si–O bond that anchors the inhibitor", "equation": "O–[C₄H₁₂NSi]* + HfCp(NMe₂)₃ → O–Hf(C₅H₅)(NMe₂)₂* + [C₄H₁₂NSi]NMe₂"}], "not_searched": ["The clean face's reaction O–H* + HfCp(NMe₂)₃ → O–Hf(NMe₂)₃* + CpH wasn't searched here."], "rates": {"celsius": [150, 250, 350], "gas_pressure_Pa": 10, "log10_collisions_with_a_site_per_second": [4.1, 4.1, 4.0], "the_whole_molecule": {"vibrations": "estimated", "entropy_of_adsorption_J_per_mol_K_at_250_C_and_1_bar": -215, "desorption": {"log10_prefactor_per_second_at_250_C": 19.1, "arrhenius_activation_energy_eV_at_250_C": {"r²SCAN+rVV10": 0.76, "rev-vdW-DF2": 0.69, "optB88-vdW": 1.06, "HSE06-D3(BJ)": 0.84, "ωB97M-V": 0.87}, "log10_rate_constant_per_second": {"r²SCAN+rVV10": [10.0, 11.8, 12.9], "rev-vdW-DF2": [10.8, 12.4, "at once"], "optB88-vdW": [6.5, 8.9, 10.5], "HSE06-D3(BJ)": [9.1, 11.0, 12.3], "ωB97M-V": [8.8, 10.8, 12.1], "spread": [4.3, 3.5, null]}}, "log10_share_of_sites_taken_if_it_did_not_react": {"r²SCAN+rVV10": [-5.9, -7.7, -8.9], "rev-vdW-DF2": [-6.7, -8.4, -9.5], "optB88-vdW": [-2.4, -4.8, -6.5], "HSE06-D3(BJ)": [-5.0, -6.9, -8.3], "ωB97M-V": [-4.6, -6.7, -8.0], "spread": [4.3, 3.6, 3.0]}}, "reactions": [{"equation": "O–H* + HfCp(NMe₂)₃ → O–Hf(C₅H₅)(NMe₂)₂* + HNMe₂", "vibrations": "calculated and estimated", "over_its_transition_state_from_the_bound_molecule": {"log10_prefactor_per_second_at_250_C": 12.3, "arrhenius_activation_energy_eV_at_250_C": {"r²SCAN+rVV10": 0.14, "rev-vdW-DF2": 0.18, "optB88-vdW": 0.09, "HSE06-D3(BJ)": 0.1, "ωB97M-V": 0.11}, "log10_rate_constant_per_second": {"r²SCAN+rVV10": [10.7, 11.0, 11.2], "rev-vdW-DF2": [10.2, 10.6, 10.8], "optB88-vdW": [11.2, 11.4, 11.6], "HSE06-D3(BJ)": [11.2, 11.4, 11.5], "ωB97M-V": [11.0, 11.2, 11.4], "spread": [1.0, 0.8, 0.8]}}, "log10_reverse_rate_constant_per_second": {"r²SCAN+rVV10": [1.9, 4.4, 6.1], "rev-vdW-DF2": [3.8, 5.9, 7.3], "optB88-vdW": [2.7, 5.1, 6.6], "HSE06-D3(BJ)": [2.9, 5.1, 6.7], "ωB97M-V": [-0.2, 2.7, 4.6], "spread": [4.0, 3.2, 2.7]}, "desorption_of_its_by_product": "at once", "log10_chance_that_a_colliding_molecule_reacts_before_it_leaves": {"r²SCAN+rVV10": [-0.1, -0.8, -1.7], "rev-vdW-DF2": [-0.8, -1.9, -2.7], "optB88-vdW": [0.0, 0.0, 0.0], "HSE06-D3(BJ)": [0.0, -0.2, -0.8], "ωB97M-V": [0.0, -0.1, -0.8], "spread": [0.8, 1.9, 2.7]}, "log10_rate_per_site_per_second_if_it_were_the_only_reaction": {"r²SCAN+rVV10": [4.0, 3.2, 2.3], "rev-vdW-DF2": [3.4, 2.2, 1.4], "optB88-vdW": [4.1, 4.1, 4.0], "HSE06-D3(BJ)": [4.1, 3.9, 3.2], "ωB97M-V": [4.1, 4.0, 3.3], "spread": [0.7, 1.9, 2.6]}}, {"equation": "O–[C₄H₁₂NSi]* + HfCp(NMe₂)₃ → O–Hf(C₅H₅)(NMe₂)₂* + [C₄H₁₂NSi]NMe₂, where the inhibitor's group is in square brackets", "vibrations": "estimated", "over_its_transition_state_from_the_bound_molecule": {"log10_prefactor_per_second_at_250_C": 10.3, "log10_rate_constant_per_second": {"r²SCAN+rVV10": [-15.4, -10.5, -7.1], "rev-vdW-DF2": [-16.8, -11.6, -8.1], "optB88-vdW": [-16.0, -11.0, -7.6], "HSE06-D3(BJ)": [-17.3, -12.0, -8.4], "ωB97M-V": [-13.4, -8.8, -5.8], "spread": [3.9, 3.2, 2.6]}}, "log10_rate_per_site_per_second_if_it_were_the_only_reaction": {"r²SCAN+rVV10": [-21.2, -18.1, -16.0], "rev-vdW-DF2": [-23.5, -20.0, -17.5], "optB88-vdW": [-18.4, -15.8, -14.1], "HSE06-D3(BJ)": [-22.2, -18.9, -16.7], "ωB97M-V": [-18.0, -15.5, -13.8], "spread": [5.5, 4.5, 3.7]}}]}}, "run_times": ["annealing of the layer with the learned potential PET-MAD and D3(BJ), 2 runs (135 to 152 atoms): 984 to 1,276 s each on 16 vCPUs (AMD EPYC).", "search for the precursor's poses on the layer with the learned potential PET-MAD and D3(BJ), 2 runs (173 to 190 atoms): 1,335 to 1,362 s each on 16 vCPUs (AMD EPYC, Intel Xeon).", "search for the precursor's reaction in the layer with the learned potential PET-MAD and D3(BJ), 4 runs (173 to 190 atoms): 2,998 to 7,801 s each on 16 vCPUs (AMD EPYC).", "r²SCAN+rVV10 relaxation of a molecule in the DFT code, with the learned potential PET-MAD choosing the steps (38 atoms): 79 s on 16 vCPUs (AMD EPYC).", "r²SCAN+rVV10 single point of a molecule in the DFT code, with a search for lower electronic states (38 atoms): 49 s on 16 vCPUs (AMD EPYC).", "r²SCAN+rVV10 relaxation, with the learned potential PET-MAD choosing the steps, 23 runs (135 to 190 atoms): 20 to 498 s each on 16 vCPUs (AMD EPYC, Intel Xeon).", "anneals by molecular dynamics, and relaxations with a learned potential, and not DFT, 6 runs (173 to 190 atoms): 50 to 152 s each on one shared H100.", "r²SCAN+rVV10 single point, with a search for lower electronic states, 17 runs (135 to 190 atoms): 91 to 233 s each on 16 vCPUs (AMD EPYC, Intel Xeon).", "r²SCAN+rVV10 search for a saddle in the DFT code, with the learned potential PET-MAD choosing the steps, 7 runs (173 to 190 atoms): 75 to 387 s each on 16 vCPUs (AMD EPYC, Intel Xeon).", "r²SCAN+rVV10 relaxation of a molecule in the DFT code, with the learned potential PET-MAD choosing the steps, 3 runs (10 to 27 atoms): 20 to 76 s each on 8 vCPUs (AMD EPYC).", "r²SCAN+rVV10 single point of a molecule in the DFT code, with a search for lower electronic states, 3 runs (10 to 27 atoms): 21 to 52 s each on 8 vCPUs (AMD EPYC).", "rev-vdW-DF2 single point, with a search for lower electronic states, 3 runs (135 to 190 atoms): 54 to 61 s each on 16 vCPUs (AMD EPYC).", "optB88-vdW single point, with a search for lower electronic states, 3 runs (135 to 190 atoms): 48 to 89 s each on 16 vCPUs (AMD EPYC, Intel Xeon).", "HSE06-D3(BJ) single point, with a search for lower electronic states (152 atoms): 14 s on one H200.", "ωB97M-V single point, with a search for lower electronic states, 2 runs (135 to 152 atoms): 31 to 32 s each on one H100.", "rev-vdW-DF2 single point of a molecule in the DFT code, with a search for lower electronic states (38 atoms): 27 s on 16 vCPUs (AMD EPYC).", "optB88-vdW single point of a molecule in the DFT code, with a search for lower electronic states (38 atoms): 33 s on 16 vCPUs (AMD EPYC).", "HSE06-D3(BJ) single point of a molecule in the DFT code, with a search for lower electronic states, 3 runs (27 to 38 atoms): 10 to 23 s each on one H200.", "ωB97M-V single point of a molecule in the DFT code, with a search for lower electronic states, 3 runs (27 to 38 atoms): 18 to 43 s each on one H200.", "rev-vdW-DF2 single point of a molecule in the DFT code, with a search for lower electronic states, 3 runs (10 to 27 atoms): 14 to 42 s each on 8 vCPUs (AMD EPYC).", "optB88-vdW single point of a molecule in the DFT code, with a search for lower electronic states, 3 runs (10 to 27 atoms): 15 to 36 s each on 8 vCPUs (AMD EPYC).", "HSE06-D3(BJ) single point of a molecule in the DFT code, with a search for lower electronic states (10 atoms): 18 s on 8 vCPUs (AMD EPYC).", "ωB97M-V single point of a molecule in the DFT code, with a search for lower electronic states (10 atoms): 42 s on 8 vCPUs (AMD EPYC).", "rev-vdW-DF2 single points on 7 structures in the DFT code, with a search for lower electronic states, 2 runs (173 to 190 atoms): 414 to 577 s each on 16 vCPUs (AMD EPYC).", "optB88-vdW single points on 7 structures in the DFT code, with a search for lower electronic states, 2 runs (173 to 190 atoms): 441 to 494 s each on 16 vCPUs (AMD EPYC).", "HSE06-D3(BJ) single points on 7 structures in the DFT code, with a search for lower electronic states, 2 runs (173 to 190 atoms): 100 to 116 s each on one H200.", "ωB97M-V single points on 7 structures in the DFT code, with a search for lower electronic states, 2 runs (173 to 190 atoms): 208 to 220 s each on one H200.", "r²SCAN+rVV10 force constants by finite differences in the DFT code, 9 runs (38 to 190 atoms): 100 to 1,675 s each on 16 vCPUs (AMD EPYC, Intel Xeon).", "HSE06-D3(BJ) single point, with a search for lower electronic states (135 atoms): 24 s on one H100.", "HSE06-D3(BJ) single point, with a search for lower electronic states (190 atoms): 496 s on 16 vCPUs (Intel Xeon).", "ωB97M-V single point, with a search for lower electronic states (190 atoms): 585 s on 16 vCPUs (AMD EPYC)."]}